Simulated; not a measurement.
{"formula": "MgCrSi4O10", "space_group": "P4/ncc", "property": "lattice thermal conductivity", "of": {"temperature_K": 300}, "method": {"name": "harmonic phonons by finite displacements in r²SCAN+U", "program": "Our DFT code for the forces and phonopy 4.13 for the interpolation, with our own scripts for the force constants and sums", "known_error": "In our tests of r²SCAN, 11 of 136 crystals with a measured structure had an imaginary mode, and in 7 crystals whose lowest mode was at 20i to 73i cm⁻¹, VASP's lay within 9 cm⁻¹ of it."}, "notes": ["The remaining notes are on the crystal's structure and ground state.", "In our tests on oxides, the gap in r²SCAN with a U missed measured ones by 0.5 eV on average, and was about as often too wide as too narrow.", "r²SCAN+U can choose the wrong magnetic order, or give one to a crystal that really has none."], "caution": "Some of these results are doubtful; see the notes after them.", "values": {"conductivity_W_per_m_K": null}, "structure": {"origin_choice": 2, "cell": {"a": 7.235, "c": 14.729}, "sites": [["Mg", "4b", 0.75, 0.25, 0], ["Cr", "4c", 0.25, 0.25, 0.0693], ["Si", "16g", 0.0103, 0.5888, 0.1443], ["O", "8f", 0.5579, 0.4421, 0.25], ["O", "16g", 0.0002, 0.1909, 0.8757], ["O", "16g", 0.0178, 0.6648, 0.4253]], "relaxed_in": "r²SCAN+U (U = 1 eV on Cr)", "starting_structure": "a calculated one from the Materials Project"}, "ground_state": {"method": "r²SCAN+U", "program": "our DFT code", "energy_above_hull_meV_per_atom": 55, "magnetic_order": "antiferromagnetic", "kind_of_order_is_decided_in_this_method": false}, "notes_on_the_results": {"notes": ["No conductivity was calculated, since the Boltzmann equation needs every phonon to be real.", "There are imaginary modes at 4 of the 6 wavevectors that were calculated. The lowest calculated mode is 52i cm⁻¹ at Z. It has 95% of its kinetic energy on O. O moves furthest. So the crystal would distort at 0 K, unless zero-point motion prevents it. Heat can make such a structure stable, which harmonic phonons can't show.", "The remaining notes are on the crystal's structure and ground state.", "The lowest calculated mixture of competing phases rests on the fitted energy of Cr, with which that metal's compounds are usually off by 0.1 eV for each of its atoms, and seldom by over 0.3. Alloys and other metal-rich compounds of Cr are left out in r²SCAN+U, and one of them might lower the mixture.", "The magnetic order is undecided, since the lowest states are too close to rank with confidence.", "The gap depends on the order: in r²SCAN+U and on the same k-points, another state, with a net moment of 2.0 μB per formula unit, has a gap that is 0.12 eV narrower."]}, "run_times": {"this_property": ["Our DFT code, r²SCAN+U single point, 113 runs (spin-polarised): from 51 s (64 atoms, 32 k-points) to 6.3 min (128 atoms, 16 k-points) on 16 vCPUs, summing to 6.4 h.", "Our DFT code, PBEsol+U single point, 2 runs (64 atoms, 16 k-points, spin-polarised): 82 to 87 s each on 4 vCPUs (Intel Xeon).", "Our DFT code, PBEsol+U single point (64 atoms, 75 k-points, spin-polarised): 48 s on 16 vCPUs (Intel Xeon).", "Our DFT code, PBEsol+U search for the lowest filling of the orbitals (64 atoms, 4 k-points, spin-polarised, light settings): 45 s on 4 vCPUs (Intel Xeon).", "Our DFT code, PBEsol+U relaxation (64 atoms, 16 k-points, spin-polarised, 6 steps): 42 s on 16 vCPUs (Intel Xeon).", "Our DFT code, PBEsol+U single point with band energies, 2 runs (64 atoms, 75 k-points, spin-polarised): 28 s (bands at 3 k-points) and 51 s (bands at 15 k-points) on 16 vCPUs.", "Our DFT code, PBEsol+U DFPT permittivity and Born charges with their ground state (64 atoms, 16 k-points, further k-points of its own for the field's response, spin-polarised): 96 s on 16 vCPUs (Intel Xeon).", "phonopy, phonon spectrum and thermal properties from given force constants (64 atoms): 19 s on 4 vCPUs (AMD EPYC).", "phonopy, phonon density of states from given force constants (64 atoms): 6 s on 4 vCPUs (AMD EPYC).", "Together these used 103 vCPU-hours."]}}